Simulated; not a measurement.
{"formula": "Y4PNS2", "space_group": "P2/m", "property": "relaxed structure and formation energy", "method": {"name": "r²SCAN", "program": "dft", "known_error": "On compounds other than oxides and halides in our tests, it missed measured formation enthalpies by 0.06 eV per atom and volumes by 1.6% on average. Its competing phases and elements may have used any of our builds. Put on one zero, their energies agreed within 0.13 meV per atom in nine of ten, but about one magnetic run in fifty ended in another state."}, "notes": ["A learned potential took the relaxation's first steps, and DFT finished it. No distortion of lower symmetry was looked for, except any that an order of spins or orbitals brings, so the crystal may be unstable against one.", "The hull is built from a list of measured and predicted phases of these elements, in the same method. Most of those were relaxed by a learned potential and then loosely by DFT, which in a few left the potential's cell as it was.", "In our tests the cohesive energies of 22 transition metals missed by 0.4 eV per atom on average, and a compound carries its elements' errors in proportion.", "The states at the Fermi level are averaged over about 0.1 eV.", "A label such as Y1 counts that element's sites, in the structure's order.", "Our list of phases has no other structure of this formula, so none was compared."], "values": {"formation_energy_eV_per_atom": -2.055, "energy_above_hull_meV_per_atom": 80, "cohesive_energy_eV_per_atom": 5.88, "band_gap_eV": 0.0, "states_at_fermi_level_per_eV_per_atom": 0.29, "unenhanced_sommerfeld_coefficient_mJ_per_K2_per_mol_of_atoms": 0.68, "density_g_per_cm3": 4.83, "volume_Å3_per_atom": 19.98, "magnetic_order": "none", "dimensions_of_bonding": 3, "is_polar": false, "nearest_neighbours_Å": {"Y–N": 2.52, "Y–P": 2.69, "Y–S": 2.75}, "neighbours": {"Y1": "2 N at 2.55 Å, 1 P at 2.70 Å, 3 S (1 at 2.75 and 2 at 2.88 Å) and 5 Y (1 at 3.41, 2 at 3.57 and 2 at 3.60 Å) [YN₂PS₃ octahedron, angles 82 to 96°]", "Y2": "1 N at 2.52 Å, 2 P at 2.69 Å, 3 S (2 at 2.75 and 1 at 2.91 Å) and 4 Y (2 at 3.57 and 2 at 3.60 Å) [YNP₂S₃ octahedron, angles 85 to 94°]", "P": "6 Y (4 at 2.69 and 2 at 2.70 Å)", "N": "6 Y (2 at 2.52 and 4 at 2.55 Å)", "S1": "6 Y (4 at 2.88 and 2 at 2.91 Å)", "S2": "6 Y at 2.75 Å"}, "lowest_mixture_of_other_formulas": [{"formula": "Y3PS2", "space_group": "Immm", "share_of_atoms": 0.75, "formation_energy_eV_per_atom": -2.194, "structure_is_from": "Alexandria"}, {"formula": "YN", "space_group": "Fm-3m", "share_of_atoms": 0.25, "formation_energy_eV_per_atom": -1.959, "structure_is_from": "the Materials Project"}], "energy_above_that_mixture_meV_per_atom": 80}, "structure": {"cell": {"a": 6.621, "b": 3.8, "c": 6.721, "beta": 109.02}, "sites": [["Y", "2m", 0.278, 0, 0.7823], ["Y", "2n", 0.2639, 0.5, 0.2275], ["P", "1a", 0, 0, 0], ["N", "1e", 0.5, 0.5, 0], ["S", "1f", 0, 0.5, 0.5], ["S", "1g", 0.5, 0, 0.5]], "relaxed_in": "r²SCAN", "before_relaxation": {"source": "a calculated one from the Alexandria database", "space_group": "P2/m", "cell": {"a": 6.633, "b": 3.811, "c": 6.74, "beta": 108.94}, "sites": [["Y", "2m", 0.2778, 0, 0.7823], ["Y", "2n", 0.2636, 0.5, 0.2273], ["P", "1a", 0, 0, 0], ["N", "1e", 0.5, 0.5, 0], ["S", "1f", 0, 0.5, 0.5], ["S", "1g", 0.5, 0, 0.5]]}}, "notes_on_the_results": {"notes": ["Through its 1 P, 2 N and 3 S, Y1 shares edges with 12 Y, and corners with 6 Y (Y–N/P/S–Y 180°). Through its 2 P, 1 N and 3 S, Y2 shares edges with 12 Y, and corners with 6 Y (Y–N/P/S–Y 180°).", "The formation energy is relative to hcp Y (ferromagnetic in r²SCAN, unlike the real metal; the moments lower that metal by about 40 meV per Y atom), black P (measured enthalpies usually start from red P or else from white P, which lies higher), N₂ molecules and orthorhombic S₈.", "No lower state came from starting with parallel spins."]}, "run_times": {"relaxation_and_ground_state": ["The learned potential PET-MAD, first guess at the structure, which DFT may not use (8 atoms): 14 s on 4 vCPUs (AMD EPYC).", "r²SCAN single point, 4 runs (8 atoms): from 11 s (224 k-points, light settings) to 18 s (224 k-points, spin-polarised, light settings) on 4 vCPUs (AMD EPYC), summing to 53 s.", "r²SCAN single point (8 atoms, 560 k-points): 10 s on 16 vCPUs (AMD EPYC).", "r²SCAN relaxation (8 atoms, 240 k-points, 4 steps): 9 s on 16 vCPUs (AMD EPYC).", "r²SCAN single point with band energies (8 atoms, 294 k-points, bands at 384 k-points): 10 s on 16 vCPUs (AMD EPYC).", "Together these used 12 vCPU-minutes."]}}